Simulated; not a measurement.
{"formula": "C12H10ClNO2Ru", "space_group": "P-1", "property": "refractive index and optical absorption", "method": {"name": "r²SCAN+rVV10 by independent particles, moved to HSE06's gap, without excitons, local fields, phonons or spin–orbit coupling", "program": "dft", "known_error": "In our tests on three crystals of molecules or rare-gas atoms the refractive index was 6 to 9% too high, partly because their relaxed cells are denser than the measured ones."}, "notes": ["If this gap lies between the filled and the empty d levels of Ru, excitations within that shell can absorb light far below it.", "The onsets rest on HSE06's gap, which is too narrow in such crystals, and leave out excitons, which lower a real edge and so take back much of that error, or reverse it. In our two tests, that gap lay 0.3 and 0.4 eV above the measured edge of absorption.", "Coordinates of k are in the reciprocal axes of the conventional cell.", "The remaining notes are on the crystal's structure and ground state.", "In a crystal of molecules, the gap in r²SCAN+rVV10 was typically 35 to 45% narrower than by G₀W₀ in our tests."], "values": {"refractive_index_at_long_wavelengths": 1.9, "electronic_permittivity": 3.6, "refractive_index_at_589_nm": 1.96, "refractive_index_at_589_nm_by_polarisation": {"perpendicular to the bc plane": 1.8, "at 45° from b": 1.95, "at 30° from c": 2.1}, "birefringence_at_long_wavelengths": 0.256, "birefringence_at_589_nm": 0.299, "abbe_number": 20, "onset_of_direct_absorption_at_1_per_μm_eV": 3.58, "onset_above_band_gap_eV": 0.09, "onset_of_direct_absorption_at_10_per_μm_eV": 3.8, "direct_absorption_at_589_nm_per_μm": 0, "efficiency_of_an_ideal_solar_cell_0.5_μm_thick_by_direct_absorption_percent": 0.9}, "structure": {"cell": {"a": 6.258, "b": 8.568, "c": 10.73, "alpha": 75.02, "beta": 76.97, "gamma": 78.79}, "sites": [["N", "2i", 0.2239, 0.2552, 0.3631], ["H", "2i", 0.0595, 0.7738, 0.0225], ["H", "2i", 0.0188, 0.9704, 0.1556], ["H", "2i", 0.2181, 0.0076, 0.4377], ["H", "2i", 0.2116, 0.4184, 0.8924], ["H", "2i", 0.2788, 0.0105, 0.6545], ["H", "2i", 0.2807, 0.5314, 0.5207], ["H", "2i", 0.3148, 0.2803, 0.7007], ["H", "2i", 0.3613, 0.9176, 0.2411], ["H", "2i", 0.3639, 0.8779, 0.8424], ["H", "2i", 0.437, 0.6343, 0.0174], ["Ru", "2i", 0.1714, 0.267, 0.1765], ["C", "2i", 0.0978, 0.1945, 0.0106], ["C", "2i", 0.1402, 0.0525, 0.1116], ["C", "2i", 0.215, 0.543, 0.275], ["C", "2i", 0.236, 0.1205, 0.4594], ["C", "2i", 0.2403, 0.3989, 0.3866], ["C", "2i", 0.27, 0.1247, 0.5817], ["C", "2i", 0.2518, 0.305, 0.9618], ["C", "2i", 0.2724, 0.4121, 0.5067], ["C", "2i", 0.2893, 0.2723, 0.6061], ["C", "2i", 0.3371, 0.0228, 0.1617], ["C", "2i", 0.4504, 0.2758, 0.014], ["C", "2i", 0.4935, 0.1351, 0.1124], ["O", "2i", 0.1702, 0.5095, 0.1736], ["O", "2i", 0.2334, 0.6804, 0.2821], ["Cl", "2i", 0.2153, 0.692, 0.7226]], "relaxed_in": "r²SCAN+rVV10", "starting_structure": "a measured one from the Crystallography Open Database"}, "ground_state": {"method": "r²SCAN+rVV10", "program": "dft", "energy_above_hull_meV_per_atom": 227, "magnetic_order": "none"}, "notes_on_the_results": {"notes": ["Every transition is moved up by 1.03 eV, which makes the least direct gap 3.58 eV, as in HSE06. The band gap in HSE06 is 3.49 eV, and without phonons nothing is absorbed between the two.", "The transition across r²SCAN+rVV10's least direct gap, at a point near k = (0.33, 0.09, 0.62), is weak: its Kane energy 2|p|²/m is 0.06 eV, as a mean over polarisations. The first transition at that point whose mean Kane energy is 1 eV or more lies 1.74 eV higher.", "Some polarisation reaches 1 per μm at 3.58 eV, and at 4.07 eV all of them do, a spread of 0.49 eV. The first polarisation lies at 37° from c and the last at 48° from a, 84° apart.", "Up to 11 eV, the mean ε₂, smoothed by 0.1 eV, has 6 peaks, of which the lowest in energy and the most prominent are 1.1 at 3.9 eV, 4.1 at 5.5 eV, 3.6 at 6.7 eV and 2.7 at 9.1 eV."]}, "run_times": {"this_property": ["HSE06 single point with band energies (54 atoms, 24 k-points, bands at 6 k-points): 63 s on 32 vCPUs (Intel Xeon).", "r²SCAN+rVV10 single point with independent-particle optics (54 atoms, 36 k-points, 238 bands, k·p interpolation between the k-points): 61 s on 16 vCPUs (Intel Xeon).", "r²SCAN+rVV10 single point with independent-particle optics (54 atoms, 36 k-points, 1 k-point for the optics, 86 empty bands): 42 s on 16 vCPUs (Intel Xeon).", "Together these used 61 vCPU-minutes."]}}